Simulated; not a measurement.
{"film": "amorphous In–Ga oxide (In:Ga = 1:2)", "defect": "an oxygen vacancy", "method": "Plane-wave PAW DFT in VASP 6.6.1, with the potentials In_d, Ga_d_GW, Zn, O and H, at 450 eV, in a periodic amorphous cell of about 72 metal atoms, made self-consistent at the one k-point (¼, ¼, ¼). Each run begins with a rough one in PBEsol, which in a charged cell gives a BRMIX warning, as it starts from neutral atoms. Every run is a single point at a structure that r²SCAN relaxed in our DFT code, in a cell that a learned potential had quenched. A defect's structure is a minimum from a search about one site. It needn't be the lowest there, nor its charge the stable one. The cell has one defect for about 100 O, and a uniform background cancels any charge. Its O are matched to the perfect film's by the least movement, which also names any vacant site, and a distance from the defect is from the nearest of that site and its H. The O K edge is the absorption of X-rays by one O's 1s electron, in the dipole approximation, as the mean of three polarisations. The cell is made self-consistent, without spin, with a whole 1s electron or half of one taken from that O and from the cell, in the meta-GGA r²SCAN or LAK. With that density held, the empty levels are found at four special k-points. A line's energy is its level, plus the cost in total energy of the whole hole in the same functional, plus one constant for each method, which puts crystalline ZnO's highest peak at 537.6 eV, the median of seven published spectra, which span 1.1 eV. Lines are Gaussians, 1 eV wide at half height, and there are no vibrations or excitations of a second electron. Everything is for 528 to 548 eV. The edge is where the cross-section first reaches 0.25 Mb, the mean energy is weighted by it, and a peak is a maximum that stands out by 3% of the highest. An initial-state shift is the depth of r²SCAN's 1s level with no hole, less the mean in the perfect cell. For that, the levels of the half of the atoms that lie furthest from the defect are aligned with the perfect cell's. The O is the hydroxyl's, or at a vacancy the one within 4 Å whose level the vacancy changes most, up or down. It's compared with the O at the same site of the perfect film. A film's spectrum would be the mean over all its O. In, Ga and Zn count as bonded to O within 2.65, 2.35 and 2.5 Å, and to H within 2.45, 2.2 and 2.25, and H to O within 1.3.", "film's_making": "The film is modelled by 8 cubic, periodic and stoichiometric cells of 180 atoms, with no surface and no hydrogen of their own. A learned potential cooled each from a melt, at 10 K/ps from 1,900 to 700 K, at no pressure. r²SCAN relaxed the cells to zero pressure, though a cube keeps a shear stress of about 1 GPa, and aged them: it put a vacancy (neutral, and +2) or a proton at each O, or a hydride beside each metal atom, relaxed, undid that and relaxed again, and kept any form that was over 0.04 eV lower with no O–O or metal–metal bond. A wider search can still find lower ones. A sputtered or ALD film isn't made so, and its structure may differ.", "known_errors": "At three sites in r²SCAN with a whole hole, a 3×3×3 mesh in place of the four k-points changed the cross-section by 1% on average, and moved the edge and peaks by at most 0.1 eV, though a faint peak can come or go. No larger cell was tried, and no second code has repeated a spectrum.", "lab_check": "Six measured peaks of crystalline β-Ga₂O₃, In₂O₃ and Mg(OH)₂ were compared with our nearest ones. On the scale that we had fixed beforehand, from the highest peaks of ZnO and MgO, r²SCAN's with a whole hole were 1.0 eV off on average, or 30% of the peaks' spacing, which misses our bar of 15%. That matched different peaks of MgO, so after seeing the spectra we set the scale here on ZnO alone. On it the miss is 0.5 eV (15%) with a whole hole in either functional, which is no fresh test. Half a hole does as well on the oxides, but gives no separate first peak in the hydroxide. The heights weren't checked, and we found no measured spectrum of a film like these or of a defect.", "series": "O K edges: oxygen vacancies in amorphous In–Ga oxide (In:Ga = 1:2)", "cell": {"name": "cell 2, site 164", "atoms_with_no_defect": "In24 Ga48 O108", "side_Å": 13.1, "film's_density_g/cm³": 5.82}, "charge": "0", "metals_about_the_vacant_site_in_the_perfect_film": "In2Ga", "atoms_within_4_Å_of_the_defect_or_described_below,_by_their_numbers_in_this_cell,_xyz_in_Å": "the vacant site: 0.00 0.00 0.00; Ga 46: 1.35 -0.65 0.63; In 1: -1.09 -1.53 -0.31; O 164: -2.26 0.54 -0.03; In 7: -0.92 2.24 0.10; O 97: 0.99 -0.53 2.49; O 163: 1.76 -0.13 -2.26; O 102: 2.78 0.54 0.43; Ga 35: 0.20 0.65 -2.95; O 171: -0.26 2.26 -2.07; O 144: -1.43 -0.12 -2.82; O 167: 2.41 -2.12 -0.14; O 84: 1.05 3.14 0.06; O 157: 0.18 -2.55 -2.19; Ga 69: 1.93 -2.03 -1.94; O 178: -1.59 2.12 2.17; O 166: -1.63 -2.84 1.29; O 78: -2.26 -0.27 2.82; In 21: -0.53 0.68 3.54; O 134: -2.96 -1.72 -1.23; Ga 24: -3.22 0.92 1.61; Ga 68: -3.24 0.10 -1.82; Ga 25: 2.99 2.45 0.27", "O": "atom 78", "is": "the most changed O within 4 Å", "neighbours_(and_how_many_O_each_metal_has)": "Ga at 1.95 Å (5 O), In at 2.10 Å (6 O), In at 2.11 Å (6 O)", "from_the_defect_Å": 3.62, "in_the_perfect_film": "Ga at 2.11 Å (5 O), In at 2.18 Å (6 O), In at 2.18 Å (6 O), In at 2.31 Å (5 O)", "moved_from_there_Å": 0.46, "initial-state_shift_in_r²SCAN_eV": -0.9, "of_which_the_change_from_the_perfect_film_eV": -0.53, "absorption_in_the_perfect_film": {"cross-section_in_Mb_at_every_0.5_eV_from_528_eV": {"r²SCAN, whole hole": "0.00 0.00 0.00 0.00 0.01 0.05 0.13 0.30 0.53 0.69 0.81 0.88 0.80 0.73 0.81 0.77 0.65 0.57 0.58 0.68 0.84 0.88 0.82 0.77 0.65 0.55 0.46 0.41 0.37 0.34 0.31 0.28 0.27 0.27 0.27 0.29 0.30 0.28 0.26 0.28 0.33", "r²SCAN, half a hole": "0.00 0.00 0.00 0.01 0.03 0.09 0.20 0.37 0.56 0.67 0.74 0.90 0.86 0.77 0.86 0.94 0.82 0.68 0.65 0.79 0.98 1.00 0.98 0.97 0.90 0.78 0.68 0.60 0.51 0.41 0.36 0.34 0.33 0.32 0.33 0.35 0.32 0.28 0.29 0.34 0.36", "LAK, whole hole": "0.00 0.00 0.00 0.00 0.02 0.07 0.15 0.32 0.52 0.66 0.77 0.87 0.84 0.81 0.79 0.70 0.59 0.53 0.56 0.64 0.78 0.82 0.79 0.74 0.64 0.54 0.45 0.40 0.37 0.34 0.31 0.29 0.28 0.27 0.28 0.29 0.30 0.27 0.26 0.28 0.32"}, "peaks_in_eV_(and_Mb)": {"r²SCAN, whole hole": "533.5 (0.88), 535.1 (0.81), 538.3 (0.89), 545.9 (0.30)", "r²SCAN, half a hole": "533.6 (0.92), 535.4 (0.94), 538.2 (1.01)", "LAK, whole hole": "533.6 (0.87), 538.4 (0.83), 545.8 (0.30)"}, "edge_eV": {"r²SCAN, whole hole": 531.37, "r²SCAN, half a hole": 531.18, "LAK, whole hole": 531.33}, "mean_energy_eV": {"r²SCAN, whole hole": 538.08, "r²SCAN, half a hole": 538.27, "LAK, whole hole": 538.08}}, "absorption_with_the_defect": {"cross-section_in_Mb_at_every_0.5_eV_from_528_eV": {"r²SCAN, whole hole": "0.00 0.00 0.00 0.00 0.02 0.08 0.17 0.26 0.38 0.58 0.84 0.91 0.79 0.68 0.58 0.49 0.45 0.55 0.77 0.94 0.95 0.83 0.71 0.64 0.65 0.66 0.57 0.53 0.52 0.43 0.36 0.34 0.31 0.31 0.35 0.32 0.26 0.23 0.23 0.25 0.25", "r²SCAN, half a hole": "0.00 0.00 0.00 0.01 0.06 0.13 0.19 0.26 0.37 0.54 0.82 0.96 0.86 0.73 0.63 0.52 0.48 0.61 0.84 1.06 1.09 0.94 0.81 0.79 0.89 0.88 0.80 0.77 0.65 0.52 0.48 0.43 0.40 0.43 0.42 0.35 0.30 0.27 0.27 0.27 0.27", "LAK, whole hole": "0.00 0.00 0.00 0.00 0.03 0.09 0.17 0.25 0.37 0.57 0.84 0.92 0.80 0.68 0.58 0.49 0.45 0.55 0.74 0.87 0.89 0.79 0.68 0.61 0.61 0.63 0.56 0.53 0.54 0.44 0.36 0.33 0.31 0.31 0.34 0.31 0.25 0.23 0.23 0.25 0.25"}, "peaks_in_eV_(and_Mb)": {"r²SCAN, whole hole": "533.3 (0.92), 537.8 (0.97), 540.3 (0.67), 545.1 (0.35)", "r²SCAN, half a hole": "533.5 (0.96), 537.8 (1.11), 540.2 (0.91)", "LAK, whole hole": "533.4 (0.93), 537.8 (0.90), 540.4 (0.63), 545.0 (0.34)"}, "edge_eV": {"r²SCAN, whole hole": 531.47, "r²SCAN, half a hole": 531.44, "LAK, whole hole": 531.53}, "mean_energy_eV": {"r²SCAN, whole hole": 538.34, "r²SCAN, half a hole": 538.59, "LAK, whole hole": 538.31}}, "change_from_the_perfect_film_eV": {"edge": {"r²SCAN, whole hole": 0.1, "r²SCAN, half a hole": 0.25, "LAK, whole hole": 0.2}, "mean energy": {"r²SCAN, whole hole": 0.25, "r²SCAN, half a hole": 0.32, "LAK, whole hole": 0.24}}, "run_times": ["r²SCAN ground state, with core levels and field gradients, in VASP, 2 runs (179 to 180 atoms): 780 to 793 s each on 16 vCPUs (AMD EPYC, Intel Xeon).", "r²SCAN single point with a core hole, and its absorption at that density, in VASP, 2 runs (179 to 180 atoms): 2,889 to 3,366 s each on 16 vCPUs (AMD EPYC).", "r²SCAN single point with half a core hole, and its absorption at that density, in VASP, 2 runs (179 to 180 atoms): 3,329 to 3,611 s each on 16 vCPUs (Intel Xeon).", "LAK single point with a core hole, and its absorption at that density, in VASP, 2 runs (179 to 180 atoms): 2,688 to 3,219 s each on 16 vCPUs (AMD EPYC).", "LAK ground state, with core levels and field gradients, in VASP, 2 runs (179 to 180 atoms): 977 to 1,026 s each on 16 vCPUs (AMD EPYC)."]}